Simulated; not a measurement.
{"formula": "CsGa3", "space_group": "I-4m2", "property": "large polarons", "method": {"name": "r²SCAN, by Fröhlich's model and Feynman's solution of it, from the band masses, the Born charges and the vibrations at Γ", "program": "dft", "known_error": "In our tests on six simple semiconductors and halides, the electrons' coupling lay within 20% of the value that follows from measurements in five (listed by Devreese, arXiv:cond-mat/0004497) and was half of it in CuCl (whose measured phonon we took from memory), and holes, edges of d or f bands and compounds of Pb, Bi or Po weren't tested."}, "notes": ["Masses are in electron masses, at the polar phonons' energy from each band edge, and α is the Fröhlich coupling. The model leaves out short-range forces, which can trap a carrier whatever its α.", "Here k is in the reciprocal vectors of the cell that is given."], "caution": "Some of these results are doubtful; see the notes after them.", "structure": {"cell": {"a": 6.396, "c": 15.265}, "sites": [["Cs", "2a", 0, 0, 0], ["Cs", "4f", 0, 0.5, 0.1274], ["Ga", "2b", 0, 0, 0.5], ["Ga", "8i", 0.2091, 0, 0.2253], ["Ga", "8i", 0.3077, 0, 0.389]], "relaxed_in": "r²SCAN", "starting_structure": "a calculated one from the Materials Project"}, "values": {"electron_frohlich_coupling": null, "electron_polaron_binding_meV": null, "electron_polaron_mass_m_e": null, "hole_frohlich_coupling": null, "hole_polaron_binding_meV": null, "hole_polaron_mass_m_e": null, "mean_longitudinal_polar_phonon_meV": 14}, "ground_state": {"method": "r²SCAN", "program": "dft", "energy_above_hull_meV_per_atom": 0, "magnetic_order": "none"}, "notes_on_the_results": {"notes": ["ε∞ is 28.14 and ε₀ is 31.3, and 1/ε∞ − 1/ε₀, as a mean over directions, is 0.00361. The longitudinal polar modes that screen most lie between 8 and 21 meV.", "Electrons, at a point near k = (0.39, 0.39, 1): the conductivity mass is 0.12, and α uses ⟨√m⟩² = 0.13. Summed over the polar modes, α is 0.04, and with a mean phonon of 14 meV the length √(ħ/2mω) is 46.2 Å. The polaron is bound by 0.59 meV, and its mass is 0.12. By direction and band, the masses run from about 0.082 to 0.30 or more, so one mass stands for them only roughly. None of these numbers for the electrons counts as a value, since in r²SCAN another valley at the zone-boundary point k = (0, 0, 1), or a flat stretch of the band, lies within 0.05 eV of their edge, and the model leaves that out.", "Holes, at a point near k = (0.38, 0, 1): the conductivity mass is 0.18, and α uses ⟨√m⟩² = 0.32. Summed over the polar modes, α is 0.07, and with a mean phonon of 14 meV the length √(ħ/2mω) is 29.4 Å. The polaron is bound by 0.91 meV, and its mass is 0.19. With the band's anisotropy, the coupling is taken to add to the polaron's mass as α = 0.11 would in a round band. By direction and band, the masses run from about 0.065 to 2.0 or more, so one mass stands for them only roughly. None of these numbers for the holes counts as a value, since in r²SCAN another valley at a point near k = (0.36, 0.36, 0.02), or a flat stretch of the band, lies within 0.05 eV of their edge, and the model leaves that out.", "With so narrow a calculated gap, ε∞ and a light band's mass can be far off, and the polarons' values with them.", "The remaining notes are on the crystal's structure and ground state.", "In r²SCAN, a gap as narrow as this crystal's is often half the real one, or less."]}, "run_times": {"this_property": ["r²SCAN DFPT Γ-point phonons, permittivity and Born charges with their ground state (12 atoms, 147 k-points, 588-point k-mesh for the density and further k-points of its own for the field's response): 4.2 min on 16 vCPUs (AMD EPYC).", "r²SCAN single point with band energies, 2 runs (12 atoms, 75 k-points): 17 s (bands at 92 k-points) and 18 s (bands at 99 k-points) on 16 vCPUs (AMD EPYC).", "r²SCAN single point with band energies, 7 runs (12 atoms, 75 k-points): from 10 s (bands at 6 k-points) to 15 s (bands at 12 k-points) on 4 vCPUs (AMD EPYC), summing to 85 s.", "Together these used 81 vCPU-minutes."]}}